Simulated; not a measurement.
{"formula": "GaAlSb2", "space_group": "P-4m2", "property": "band gap under pressure", "method": {"name": "r²SCAN+rVV10, from cells of slightly less and more volume with the shape and atoms relaxed, at 0 K", "program": "dft", "known_error": "In our tests of r²SCAN on nine mostly stiff crystals without moments, the gap's dE/d ln V was on average 1.0 eV from the measured one and its dE/dP 7 meV per GPa, though a soft crystal's error per GPa can be many times that."}, "notes": ["The slopes leave out spin–orbit coupling, which can change them.", "The remaining notes are on the crystal's structure and ground state.", "Without spin–orbit coupling, a narrow gap in r²SCAN+rVV10 of a compound of Sb, Te, Hg or Tl can be too wide as well as too narrow.", "With spin–orbit coupling a gap in r²SCAN+rVV10 is usually too narrow, so it needn't be nearer the real one than the gap without."], "caution": "Some of these results are doubtful; see the notes after them.", "structure": {"cell": {"a": 4.338, "c": 6.129}, "sites": [["Ga", "1a", 0, 0, 0], ["Al", "1c", 0.5, 0.5, 0.5], ["Sb", "2g", 0, 0.5, 0.2487]], "relaxed_in": "r²SCAN+rVV10", "starting_structure": "an ordered model of a disordered alloy, made by putting other elements into a structure from the Materials Project or the Crystallography Open Database and relaxing it with the learned potential PET-OMat"}, "values": {"gap_slope_with_pressure_meV_per_GPa": 41.9, "gap_slope_with_log_volume_eV": -2.38, "least_direct_gap_slope_with_log_volume_eV": null, "hydrostatic_bulk_modulus_GPa": 56.7}, "ground_state": {"method": "r²SCAN+rVV10", "program": "dft", "energy_above_hull_meV_per_atom": 4, "band_gap_eV": 0.74, "band_gap_with_spin_orbit_eV": 0.53, "magnetic_order": "none"}, "notes_on_the_results": {"notes": ["With 2% less and more volume (steps of 0.02 in ln V), and the shape and atoms relaxed, the pressure changes by +1.19 and −1.08 GPa, which is a bulk modulus of 56.7 GPa. Each 1% of volume changes a by 0.34% and c by 0.32%.", "The r²SCAN+rVV10 gap changes by +48 meV when squeezed and by −47 meV when stretched, so dE/d ln V is −2.38 eV and dE/dP is 41.9 meV per GPa.", "The least direct gap changes by +61 meV when squeezed and by −77 meV when stretched. Those make no single slope. The squeezed side alone gives a dE/d ln V of −3.03 eV and the stretched side −3.85, and neither counts as a result."]}, "run_times": {"this_property": ["r²SCAN+rVV10 relaxation in a fixed cell, 5 runs (4 atoms, 360 k-points): from 7 s (1 step) to 11 s (3 steps) on 4 vCPUs (AMD EPYC), summing to 49 s.", "r²SCAN+rVV10 single point with band energies, 3 runs (4 atoms, 245 k-points, bands at 42 k-points): 7 s each on 4 vCPUs (AMD EPYC), summing to 21 s.", "Together these used 4.7 vCPU-minutes."]}}